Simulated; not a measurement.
{"formula": "Rb3NaAu2Bi2", "space_group": "Pm", "property": "refractive index and optical absorption", "method": {"name": "r²SCAN+rVV10 by independent particles, moved to HSE06's gap, without excitons, local fields, phonons or spin–orbit coupling", "program": "dft", "known_error": "In our tests on 54 crystals with direct gaps over 1.2 eV, it missed the refractive index measured below the gap by 3% on average, while Abbe numbers were about a quarter too high, and absorption near the edge was often only half the measured."}, "notes": ["If p, d or f levels of Au and Bi form a band edge, spin–orbit coupling mixes them, which can brighten a weak or forbidden transition, though not one that parity forbids, and can shrink the spread between polarisations.", "The onsets share the error of HSE06's gap. In our tests on 56 compounds of Tl, Pb or Bi, HSE06 without spin–orbit coupling missed the measured gap by 0.5 eV on average, and was usually too wide.", "The remaining notes are on the crystal's structure and ground state.", "The ground state's two gaps alone don't show whether spin–orbit coupling has inverted the bands.", "Without spin–orbit coupling, the gap in r²SCAN+rVV10 of a compound of Pb, Bi or Po can be far wider than the real one, as it is in PbTe and Bi₂Te₃.", "With spin–orbit coupling a gap in r²SCAN+rVV10 is usually too narrow, unless the bands are inverted, so it needn't be nearer the real one than the gap without."], "caution": "Some of these results are doubtful; see the notes after them.", "values": {"refractive_index_at_long_wavelengths": 3.03, "electronic_permittivity": 9.2, "refractive_index_at_589_nm": 4.51, "refractive_index_at_589_nm_by_polarisation": {"at 24° from a": 2.97, "along b": 4.99, "at 43° from c": 5.23}, "birefringence_at_long_wavelengths": 0.724, "birefringence_at_589_nm": 2.262, "abbe_number": null, "onset_of_direct_absorption_at_1_per_μm_eV": 1.47, "onset_above_band_gap_eV": 0.4, "onset_of_direct_absorption_at_10_per_μm_eV": 1.88, "direct_absorption_at_589_nm_per_μm": 30, "efficiency_of_an_ideal_solar_cell_0.5_μm_thick_by_direct_absorption_percent": 23.3}, "structure": {"cell": {"a": 6.323, "b": 6.681, "c": 7.028, "beta": 108.37}, "sites": [["Rb", "1a", 0, 0, 0], ["Rb", "1a", 0.3696, 0, 0.6883], ["Rb", "1b", 0.0425, 0.5, 0.2869], ["Na", "1b", 0.6837, 0.5, 0.6044], ["Au", "2c", 0.5142, 0.2611, 0.1653], ["Bi", "1a", 0.7803, 0, 0.435], ["Bi", "1b", 0.2753, 0.5, 0.8515]], "relaxed_in": "r²SCAN+rVV10", "starting_structure": "a calculated one from the Open Quantum Materials Database"}, "ground_state": {"method": "r²SCAN+rVV10", "program": "dft", "energy_above_hull_meV_per_atom": 24, "magnetic_order": "none"}, "notes_on_the_results": {"notes": ["Every transition is moved up by 0.20 eV, which makes the least direct gap 1.14 eV, as in HSE06. The band gap in HSE06 is 1.07 eV, and without phonons nothing is absorbed between the two.", "The transition across r²SCAN+rVV10's least direct gap, at Γ, is weak: its Kane energy 2|p|²/m is 0.19 eV, as a mean over polarisations. The first transition at that point whose mean Kane energy is 1 eV or more lies 0.56 eV higher.", "Direct absorption that is under 1 per μm, but can still matter in a thick piece, begins at the least direct gap of 1.14 eV.", "Some polarisation reaches 1 per μm at 1.32 eV, and at 1.62 eV all of them do, a spread of 0.30 eV. The first polarisation lies at 26° from a and the last at 36° from a, 62° apart.", "Up to 8 eV, the mean ε₂, smoothed by 0.1 eV, has a peak of 18 at 2.7 eV.", "Light of 589 nm lies above the direct gap, so the index there is the real part of a complex one, which we haven't tested and which can change fast with the wavelength. The mean index doesn't rise from 656 nm to 486, where it is 4.35 and 3.85, so it has no Abbe number.", "Sunlight (AM1.5G) offers 44.8 mA/cm² above the band gap of 1.07 eV, of which a film 500 nm thick on a mirror, with no reflection at its front, absorbs 32.8 by direct transitions. With only the radiative loss of a perfect absorber with that gap, a film's efficiency would be 23.3%.", "Spin–orbit coupling, which is left out, narrows the least direct gap by 0.08 eV, and may move the onsets by as much. A solar cell's efficiency could be far from this one."]}, "run_times": {"this_property": ["HSE06 single point with band energies (8 atoms, 60 k-points, bands at 7 k-points): 43 s on 16 vCPUs (Intel Xeon).", "r²SCAN+rVV10 single point with independent-particle optics (8 atoms, 120 k-points, 60-point k-mesh for the optics, 101 bands, k·p interpolation between the k-points): 1.9 min on 4 vCPUs (Intel Xeon).", "r²SCAN+rVV10 single point with independent-particle optics (8 atoms, 120 k-points, 1 k-point for the optics, 14 empty bands): 75 s on 4 vCPUs (Intel Xeon).", "Together these used 24 vCPU-minutes."]}}